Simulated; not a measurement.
{"formula": "La4SiSbSe2", "space_group": "P2/m", "property": "plasma frequency and Fermi velocity", "method": {"name": "r²SCAN+rVV10", "program": "The DFT code and BoltzTraP2 26.3.1", "known_error": "In our tests on 28 metals, its plasma frequencies missed the measured ones by 13% in the median and were mostly too high, most of all in the magnets Fe and FeSn, at 1.7 and 2.6 times the measured."}, "notes": ["BoltzTraP2 interpolated the bands from 666 irreducible k-points. The sums over the Fermi surface are at 300 K, without spin–orbit coupling. The plasma frequency is Drude's, unscreened. All electrons are taken to have one mean free path λ, which isn't calculated. Correlations that make electrons heavier are left out."], "values": {"plasma_frequency_eV": 3.19, "rms_fermi_velocity_1e5_m_per_s": 6.49, "resistivity_times_mean_free_path_1e-16_ohm_m2": 31.5, "lowest_plasma_frequency_eV": 3.12, "highest_plasma_frequency_eV": 3.27, "resistivity_times_mean_free_path_along_best_axis_1e-16_ohm_m2": 30.3, "resistivity_times_mean_free_path_along_worst_axis_1e-16_ohm_m2": 32.7}, "structure": {"cell": {"a": 7.61, "b": 4.427, "c": 7.702, "beta": 109.49}, "sites": [["La", "2m", 0.2503, 0, 0.7608], ["La", "2n", 0.2442, 0.5, 0.2387], ["Si", "1a", 0, 0, 0], ["Sb", "1f", 0, 0.5, 0.5], ["Se", "1e", 0.5, 0.5, 0], ["Se", "1g", 0.5, 0, 0.5]], "relaxed_in": "r²SCAN+rVV10", "starting_structure": "a calculated one from the Alexandria database"}, "ground_state": {"method": "r²SCAN+rVV10", "program": "dft", "energy_above_hull_meV_per_atom": 32, "magnetic_order": "none"}, "notes_on_the_results": {"notes": ["The plasma frequency is 3.27 eV along b, 3.18 at 8° from the normal to the bc plane and 3.12 at 8° from c, with a root mean square of 3.19. On their own k-mesh, these sums have 0.28 states per eV and atom at the Fermi level.", "The resistivity times λ is 30.3 × 10⁻¹⁶ Ω m² along b, 31.6 at 6° from [101] and 32.7 at 5° from [10−1], with a harmonic mean of 31.5."]}, "run_times": {"this_property": ["r²SCAN+rVV10 single point with band energies, 5 runs (8 atoms, 200 k-points): from 11 s (bands at 100 k-points) to 22 s (bands at 666 k-points) on 16 vCPUs (AMD EPYC), summing to 80 s.", "BoltzTraP2, band interpolation and Boltzmann transport, 3 runs (8 atoms, 2 bands): from 2 s (100 irreducible k-points) to 3 s (666 irreducible k-points) on 4 vCPUs (AMD EPYC), summing to 8 s.", "Together these used 22 vCPU-minutes."]}}